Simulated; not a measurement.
{"formula": "ScAu2Zn", "space_group": "Fm-3m", "property": "relaxed structure and formation energy", "method": {"name": "r²SCAN", "program": "our DFT code", "known_error": "On alloys and other crystals with few anions or none in our tests, it missed measured formation enthalpies by 0.05 eV per atom and volumes by 1.5% on average. Its competing phases and elements may have used any of our builds. Put on one zero, their energies agreed within 0.13 meV per atom in nine of ten, but about one magnetic run in fifty ended in another state."}, "notes": ["A learned potential took the relaxation's first steps, and DFT finished it. No distortion of lower symmetry was looked for, except any that an order of spins or orbitals brings, so the crystal may be unstable against one.", "The values with spin–orbit coupling rest on a further run, with no atom moved. All the others leave it out. In our tests on six compounds, our DFT code and VASP differed by 0.01 eV per atom on average in the coupling's effect on the formation energy.", "The hull is built from a list of measured and predicted phases of these elements, in the same method. Most of those were relaxed by a learned potential and then loosely by DFT, which in a few left the potential's cell as it was.", "In our tests the cohesive energies of 22 transition metals missed by 0.4 eV per atom on average, and a compound carries its elements' errors in proportion.", "The states at the Fermi level are averaged over about 0.1 eV.", "The formation energy is relative to hcp Sc (ferromagnetic in r²SCAN, unlike the real metal; the moments lower that metal by about 40 meV per Sc atom), fcc Au and hcp Zn.", "Our list of phases has no other structure of this formula, so none was compared.", "The relaxed crystal is itself among the listed phases, one from the Materials Project."], "structure": {"cell": {"a": 6.526}, "sites": [["Sc", "4a", 0, 0, 0], ["Au", "8c", 0.25, 0.25, 0.25], ["Zn", "4b", 0.5, 0.5, 0.5]], "relaxed_in": "r²SCAN", "before_relaxation": {"source": "a calculated one from the Materials Project", "space_group": "Fm-3m", "cell": {"a": 6.528}, "sites": [["Sc", "4a", 0, 0, 0], ["Au", "8c", 0.25, 0.25, 0.25], ["Zn", "4b", 0.5, 0.5, 0.5]]}}, "values": {"formation_energy_eV_per_atom": -0.639, "energy_above_hull_meV_per_atom": 30, "cohesive_energy_eV_per_atom": 3.73, "band_gap_eV": 0.0, "states_at_fermi_level_per_eV_per_atom": 0.45, "unenhanced_sommerfeld_coefficient_mJ_per_K2_per_mol_of_atoms": 1.07, "density_g_per_cm3": 12.05, "volume_Å3_per_atom": 17.37, "magnetic_order": "none", "formation_energy_with_spin_orbit_eV_per_atom": -0.658, "band_gap_with_spin_orbit_eV": 0.0, "states_at_fermi_level_with_spin_orbit_per_eV_per_atom": 0.43, "dimensions_of_bonding": 3, "is_polar": false, "nearest_neighbours_Å": {"Au–Zn": 2.83, "Sc–Au": 2.83}, "neighbours": {"Sc": "8 Au at 2.83 Å and 6 Zn at 3.26 Å", "Au": "4 Sc at 2.83 Å, 4 Zn at 2.83 Å and 6 Au at 3.26 Å", "Zn": "8 Au at 2.83 Å and 6 Sc at 3.26 Å"}, "lowest_mixture_of_other_formulas": [{"formula": "ScAu2", "space_group": "I4/mmm", "share_of_atoms": 0.698, "formation_energy_eV_per_atom": -0.874, "structure_is_from": "the Materials Project"}, {"formula": "Sc2Zn17", "space_group": "R-3m", "share_of_atoms": 0.164, "formation_energy_eV_per_atom": -0.212, "structure_is_by_analogy": true}, {"formula": "AuZn3", "space_group": "Pm-3n", "share_of_atoms": 0.138, "formation_energy_eV_per_atom": -0.18, "structure_is_from": "the Materials Project"}], "energy_above_that_mixture_meV_per_atom": 30}, "notes_on_the_results": {"notes": ["No lower state came from starting with parallel or opposed spins."]}, "run_times": {"relaxation_and_ground_state": ["The learned potential PET-MAD, first guess at the structure, which DFT may not use (4 atoms): 16 s on 4 vCPUs (AMD EPYC).", "Our DFT code, r²SCAN single point, 7 runs: from 3 s (4 atoms, 8×8×8 k-mesh, light settings) to 10 s (8 atoms, 256 k-points, spin-polarised, light settings) on 4 vCPUs (AMD EPYC), summing to 43 s.", "Our DFT code, r²SCAN relaxation, 2 runs (4 atoms, 4 steps): 6 s (8×8×8 k-mesh) and 12 s (15×15×15 k-mesh) on 4 vCPUs (AMD EPYC).", "Our DFT code, r²SCAN single point with band energies (4 atoms, 9×9×9 k-mesh, bands at 108 k-points): 7 s on 4 vCPUs (AMD EPYC).", "Our DFT code, r²SCAN single point with density of states (4 atoms, 2,000 k-points): 9 s on 4 vCPUs (AMD EPYC).", "Our DFT code, r²SCAN+SOC single point with density of states (4 atoms, 2,000 k-points): 17 s on 16 vCPUs (Intel Xeon).", "Together these used 11 vCPU-minutes."]}}